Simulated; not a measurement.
{"film": "amorphous La₂Hf₂O₇", "guest": "Bi", "method": "Plane-wave PAW DFT in our DFT code, at Γ, in fixed periodic cells with one added atom of the guest. Many starts were proposed by a learned potential, and r²SCAN found every structure here, with a cutoff of 330 eV, coarse grids and a held total spin. Energies are single points at those structures, with a free spin and the program's search for lower electronic states, in r²SCAN, r²SCAN+rVV10 and PBEsol at 570 eV, and in HSE06 and DD-PBE0 at 510 eV. (The cutoffs are smooth, and the program's warnings quote their upper ends, 10% higher.) Another method may prefer another site, spin or path than r²SCAN's. DD-PBE0 is PBE0 with 1/ε∞ of exact exchange, here 0.24. A full shell with a wide gap was tested for a magnetic state only in r²SCAN. There is no spin–orbit coupling, and no thermal or zero-point term. A cell's highest filled and lowest empty Kohn–Sham levels are given where they lie at the guest, shifted for its images, which can put them outside the gap.", "cells": "The film is modelled by 6 periodic cells, with no surface, which were chosen from 8 for a low energy and a wide gap. First the learned potential PET-MAD-S 1.6 quenched them from the melt at a median rate of about 80 K/ps, with springs to keep hot anions from pairing. r²SCAN, in an earlier build of our DFT code, then aged each by keeping whichever of over 100 local disturbances lowered it, and r²SCAN+rVV10 relaxed it to zero stress. This record uses 2 of them.", "check_against_measurements": "We found no measured energy of solution or charge level to check these against. Ten ions' bonds in silica, two silicate glasses and As₂Se₃ were a mean of 3.7% from those in X-ray absorption, and mostly too long, which missed our mark of 3%. The measured ions have compensating charges nearby, which these lack, and six are in a glass of another composition.", "known_errors": "Cells scatter by a median 0.14 eV, and in 10 trials another seed's first search moved the stablest energy by a mean of 0.15 eV (each about 6% of a typical one), and at worst by 0.65 eV. In cells four times as large, 9 energies at charge +1 moved by a mean of 0.02 eV (about 1%), 16 at +2 by 0.10 eV (2%), and 10 at higher charges by 0.25 eV (5%), and at worst by 0.53 eV. About a tenth of charged sites have a potential that is centred away from the guest, and can be further off. VASP's r²SCAN, at the same structures, differed from 21 energies of solution by a mean of 0.04 eV (1.5%). A search twice as hard found a site over 0.1 eV lower for 16 of 81 charges, and ended that much higher for 3. Real films have rarer and deeper sites, and other defects, than a few small cells do, and their density may differ.", "film_alone": {"atoms_in_a_cell": {"Hf": 20, "La": 20, "O": 70}, "density_g_per_cm3": 7.73, "r²SCAN_permittivity_at_Γ_as_a_median_of_three_cells": {"static": 21.91, "optical": 4.13}, "gap_at_Γ_eV": {"r²SCAN": 4.1, "r²SCAN+rVV10": 4.03, "PBEsol": 3.6, "HSE06": 5.19, "DD-PBE0": 5.84}}, "definitions": "An energy of solution is that of moving one atom from its own crystal (rhombohedral Bi, relaxed in each semilocal method on a dense mesh), or from the vacuum, to the lowest site found in a cell. Any electrons go to or from the middle of that method's gap. A real contact sets another Fermi level, and each eV higher adds the charge × 1 eV, so a negative energy needn't mean that the metal dissolves. A charge is the whole cell's, and needn't be the guest's oxidation state. Its images are corrected by Kumagai and Oba's scheme. Charges from −1 to +5 were tried. A learned potential relaxed over 100 starts in a cell, in its voids and its bonds, and at each charge r²SCAN relaxed the lowest few and some others. In cell 1 r²SCAN also started from low sites found there for Cd, In and Cr. In cell 2 r²SCAN also started from low sites found there for Cd, La and Au. The guest replaces no atom, so a slow reaction with the film could end lower. A charge has values only if r²SCAN leaves no loose electron, hole or spin in the film in at least half of the cells, though the film's own bonds may take up or give a pair of electrons. A level under 0 or over the gap lies in a band. Two of the film's atoms count as bonded up to 0.33 Å over their covalent radii's sum, unless both are Si, Ge, B or P and they share two or more N, O or C neighbours. A bond is listed as broken or made only if their distance also changes by over 0.5 Å, and a metal's contacts with metals, Si or Ge aren't listed.", "stablest_charge_at_mid-gap": {"r²SCAN": "+3", "r²SCAN+rVV10": "+3", "PBEsol": "+3", "HSE06": "+3", "DD-PBE0": "+3"}, "its_mean_energy_of_solution_eV": {"from_its_crystal": {"r²SCAN": 1.61, "r²SCAN+rVV10": 1.2, "PBEsol": 1.27}, "from_the_free_atom": {"r²SCAN": -0.67, "r²SCAN+rVV10": -1.35, "PBEsol": -1.63, "HSE06": -0.98, "DD-PBE0": -1.02}}, "references'_moments_μB": {"the_free_atom": 3.0}, "mean_charge_levels_over_the_valence_edge_eV": {"r²SCAN": {"+5/+3": 0.16, "+3/+1": 2.33, "+1/−1": 2.54}, "r²SCAN+rVV10": {"+5/+3": 0.16, "+3/+1": 2.32, "+1/−1": 2.52}, "PBEsol": {"+5/+3": 0.0, "+3/+1": 2.08, "+1/−1": 2.33}, "HSE06": {"+5/+3": 0.87, "+3/+1": 3.06, "+1/−1": 3.27}, "DD-PBE0": {"+5/+3": 1.21, "+3/+1": 3.39, "+1/−1": 3.6}}, "methods_agree_on": {"the_stablest_charge": true, "the_sign_from_its_crystal": true, "the_sign_from_the_free_atom": true}, "by_charge": {"−1": {"mean_from_its_crystal_eV": {"r²SCAN": 3.16, "r²SCAN+rVV10": 2.8, "PBEsol": 2.89}, "mean_from_the_free_atom_eV": {"r²SCAN": 0.88, "r²SCAN+rVV10": 0.26, "PBEsol": -0.01, "HSE06": 1.3, "DD-PBE0": 1.27}, "r²SCAN_lowest_sites": {"cell 1": {"from_its_crystal_eV": 2.85, "charge_correction_in_that_eV": 0.11, "film's_bonds_changed": {"broken": {"Hf–O": 1, "La–O": 7}, "made": {"Hf–O": 1, "La–O": 7}}, "neighbours_Å": "O 2.44, O 2.58, Hf 2.99, La 3.17, La 3.66, La 3.79", "guest's_Bader_charge_e": -0.43, "cell's_moment_μB": 0, "highest_filled_level": {"over_the_film's_valence_edge_eV": 1.79, "share_on_the_guest": 0.51}, "lowest_empty_level": {"over_the_film's_valence_edge_eV": 3.87, "share_on_the_guest": 0.34}, "atoms_within_3.6_Å_of_the_guest_xyz": "O -2.33 -0.01 -0.70; O 2.52 -0.48 0.26; Hf 2.54 1.58 0.05; La 0.27 -1.31 -2.87; La -2.78 -0.45 1.73; O 0.26 -2.47 2.24; La 1.99 -1.08 2.62; O -1.60 -2.45 -1.87; O 1.61 3.05 0.92; O 1.24 -3.09 -1.34"}, "cell 2": {"from_its_crystal_eV": 3.47, "charge_correction_in_that_eV": 0.14, "film's_bonds_changed": {"broken": {"Hf–O": 2, "La–O": 18}, "made": {"Hf–O": 2, "La–O": 19}}, "neighbours_Å": "O 2.26, O 2.65, Hf 3.08, Hf 3.12, La 3.55, La 3.83", "guest's_Bader_charge_e": -0.35, "cell's_moment_μB": 0, "highest_filled_level": {"over_the_film's_valence_edge_eV": 2.07, "share_on_the_guest": 0.4}, "atoms_within_3.6_Å_of_the_guest_xyz": "O -2.02 -1.01 -0.01; O 1.31 1.52 -1.73; O 2.83 -0.68 -0.40; Hf -0.73 2.12 -2.11; Hf 1.15 -1.12 2.68; O -0.90 -1.68 2.59; Hf 2.45 -0.04 -2.27; O -1.39 0.36 -3.03; La -0.95 -2.07 -2.48; Hf -2.72 -0.77 1.91; O -2.43 2.28 -0.78; Hf 1.94 -2.79 -0.53; O 1.51 -1.98 -2.43; La -1.08 3.23 1.01; O 1.54 -2.88 1.46"}}}, "0": {"mean_from_its_crystal_eV": {"r²SCAN": 2.95, "r²SCAN+rVV10": 2.58, "PBEsol": 2.67}, "mean_from_the_free_atom_eV": {"r²SCAN": 0.67, "r²SCAN+rVV10": 0.04, "PBEsol": -0.23, "HSE06": 0.91, "DD-PBE0": 0.89}, "r²SCAN_lowest_sites": {"cell 1": {"from_its_crystal_eV": 2.81, "film's_bonds_changed": {"broken": {"Hf–O": 1, "La–O": 9}, "made": {"Hf–O": 1, "La–O": 7}}, "neighbours_Å": "O 2.24, O 2.71, La 3.23", "guest's_Bader_charge_e": 0.08, "cell's_moment_μB": 1.0, "guest's_Hirshfeld_moment_μB": 0.57, "highest_filled_level": {"over_the_film's_valence_edge_eV": 1.58, "share_on_the_guest": 0.54}, "lowest_empty_level": {"over_the_film's_valence_edge_eV": 2.73, "share_on_the_guest": 0.5}, "atoms_within_3.6_Å_of_the_guest_xyz": "O -2.17 -0.18 -0.55; O 2.62 -0.64 0.31; O 1.56 2.54 0.97; Hf 2.85 1.33 0.13; La 0.54 -1.56 -2.77; La -2.58 -0.67 1.90; O -1.32 -2.57 -1.54; O 0.41 -2.51 2.24; O -1.92 1.47 2.60; O -1.93 2.97 -0.53"}, "cell 2": {"from_its_crystal_eV": 3.09, "film's_bonds_changed": {"broken": {"Hf–O": 2, "La–O": 17}, "made": {"Hf–O": 1, "La–O": 17}}, "neighbours_Å": "O 2.24, O 2.61, O 2.67, La 3.47", "guest's_Bader_charge_e": 0.19, "cell's_moment_μB": 1.0, "guest's_Hirshfeld_moment_μB": 0.42, "highest_filled_level": {"over_the_film's_valence_edge_eV": 2.3, "share_on_the_guest": 0.38}, "lowest_empty_level": {"over_the_film's_valence_edge_eV": 3.23, "share_on_the_guest": 0.35}, "atoms_within_3.6_Å_of_the_guest_xyz": "O -1.97 -1.05 -0.21; O 1.24 0.72 2.18; O 1.36 1.51 -1.73; O 2.94 -0.69 -0.39; Hf 1.20 -1.23 2.56; O -0.81 -1.78 2.49; Hf -0.64 2.16 -2.26; O -1.13 0.29 -3.02; Hf -2.61 -0.78 1.80; O -2.29 2.30 -0.92; Hf 2.59 -0.01 -2.26; La -0.86 -2.16 -2.56; La -0.89 3.24 0.88; O 1.62 -1.94 -2.43; Hf 2.08 -2.79 -0.59; O -2.26 1.16 2.48"}}}, "+1": {"mean_from_its_crystal_eV": {"r²SCAN": 2.18, "r²SCAN+rVV10": 1.8, "PBEsol": 1.83}, "mean_from_the_free_atom_eV": {"r²SCAN": -0.1, "r²SCAN+rVV10": -0.74, "PBEsol": -1.07, "HSE06": -0.05, "DD-PBE0": -0.08}, "r²SCAN_lowest_sites": {"cell 1": {"from_its_crystal_eV": 2.22, "film's_bonds_changed": {"broken": {"La–O": 2}, "made": {"La–O": 4}}, "neighbours_Å": "O 2.21, O 2.31, O 2.56, O 2.70, La 3.14, La 3.78", "guest's_Bader_charge_e": 0.77, "cell's_moment_μB": 0, "highest_filled_level": {"over_the_film's_valence_edge_eV": 1.91, "share_on_the_guest": 0.48}, "atoms_within_3.6_Å_of_the_guest_xyz": "O -1.89 -1.09 0.36; O 0.67 -1.36 1.74; O 1.94 1.18 1.16; O -0.26 1.90 -1.91; La -0.63 2.93 0.92; Hf 2.61 -0.65 2.12; O -0.40 -2.91 -1.81; La 1.09 -3.27 -0.10; O -2.63 1.36 1.85; O -2.83 0.52 -1.98; La -2.41 -1.91 -1.87"}, "cell 2": {"from_its_crystal_eV": 2.14, "charge_correction_in_that_eV": -0.01, "film's_bonds_changed": {"broken": {"Hf–O": 2, "La–O": 17}, "made": {"Hf–O": 1, "La–O": 18}}, "neighbours_Å": "O 2.24, O 2.26, O 2.46, La 3.42", "guest's_Bader_charge_e": 0.72, "cell's_moment_μB": 0, "highest_filled_level": {"over_the_film's_valence_edge_eV": 1.63, "share_on_the_guest": 0.41}, "atoms_within_3.6_Å_of_the_guest_xyz": "O 0.90 0.50 1.99; O -2.02 -1.01 -0.09; O 1.21 1.30 -1.69; O 2.85 -0.82 -0.37; O -1.15 0.14 -2.89; Hf -0.78 2.08 -2.25; O -0.90 -1.85 2.41; Hf 1.10 -1.42 2.62; O -2.41 2.19 -0.90; Hf 2.51 -0.15 -2.25; La -1.02 3.14 0.91; Hf -2.76 -0.89 1.84; O 1.50 -2.05 -2.39; O -2.33 1.04 2.48; Hf 1.98 -2.92 -0.56; La -0.95 -2.34 -2.56"}}}, "+2": {"mean_from_its_crystal_eV": {"r²SCAN": 2.14, "r²SCAN+rVV10": 1.74, "PBEsol": 1.81}, "mean_from_the_free_atom_eV": {"r²SCAN": -0.14, "r²SCAN+rVV10": -0.81, "PBEsol": -1.09, "HSE06": -0.29, "DD-PBE0": -0.32}, "r²SCAN_lowest_sites": {"cell 1": {"from_its_crystal_eV": 2.15, "charge_correction_in_that_eV": 0.23, "film's_bonds_changed": {"broken": {"Hf–O": 1, "La–O": 9}, "made": {"Hf–O": 1, "La–O": 7}}, "neighbours_Å": "O 2.15, O 2.21, O 2.59, La 3.29", "guest's_Bader_charge_e": 1.25, "cell's_moment_μB": 1.0, "guest's_Hirshfeld_moment_μB": 0.54, "highest_filled_level": {"over_the_film's_valence_edge_eV": 1.63, "share_on_the_guest": 0.48}, "lowest_empty_level": {"over_the_film's_valence_edge_eV": 2.87, "share_on_the_guest": 0.47}, "atoms_within_3.6_Å_of_the_guest_xyz": "O 0.43 1.96 -0.77; O -1.82 0.30 -1.21; O 2.58 0.28 -0.02; O -1.90 1.61 1.23; O -2.01 -1.61 1.05; O 1.31 0.84 2.67; Hf -3.10 -0.04 0.30; La 0.59 -3.10 -0.90; La 0.59 2.91 1.66; Hf 2.48 1.96 -1.27; Hf 2.84 -0.19 1.98; La -0.94 1.72 -2.92"}, "cell 2": {"from_its_crystal_eV": 2.12, "charge_correction_in_that_eV": 0.05, "film's_bonds_changed": {"broken": {"Hf–O": 4, "La–O": 15}, "made": {"Hf–O": 4, "La–O": 14}}, "neighbours_Å": "O 2.17, O 2.22, O 2.42, La 3.84", "guest's_Bader_charge_e": 1.3, "cell's_moment_μB": 1.0, "guest's_Hirshfeld_moment_μB": 0.51, "highest_filled_level": {"over_the_film's_valence_edge_eV": 1.72, "share_on_the_guest": 0.46}, "lowest_empty_level": {"over_the_film's_valence_edge_eV": 2.91, "share_on_the_guest": 0.43}, "atoms_within_3.6_Å_of_the_guest_xyz": "O -1.05 -1.16 1.50; O 1.12 0.98 1.65; O -2.15 -0.58 -0.94; O 2.62 0.19 -0.77; O 0.73 1.75 -2.22; O 1.22 -2.85 0.67; Hf -2.97 -0.53 1.06; O 1.19 -1.52 -2.71; O -2.62 1.40 1.82; Hf 2.19 0.39 -2.69; Hf 1.64 -2.90 -1.20"}}}, "+3": {"mean_from_its_crystal_eV": {"r²SCAN": 1.61, "r²SCAN+rVV10": 1.2, "PBEsol": 1.27}, "mean_from_the_free_atom_eV": {"r²SCAN": -0.67, "r²SCAN+rVV10": -1.35, "PBEsol": -1.63, "HSE06": -0.98, "DD-PBE0": -1.02}, "r²SCAN_lowest_sites": {"cell 1": {"from_its_crystal_eV": 1.53, "charge_correction_in_that_eV": 0.58, "film's_bonds_changed": {"broken": {"Hf–O": 1, "La–O": 8}, "made": {"Hf–O": 1, "La–O": 5}}, "neighbours_Å": "O 2.11, O 2.16, O 2.26, O 2.36, O 2.71, La 3.45", "guest's_Bader_charge_e": 1.82, "cell's_moment_μB": 0, "lowest_empty_level": {"over_the_film's_valence_edge_eV": 3.64, "share_on_the_guest": 0.28}, "atoms_within_3.6_Å_of_the_guest_xyz": "O 0.56 1.83 -0.88; O -1.53 1.15 0.99; O -1.71 0.12 -1.47; O 1.14 0.54 1.99; O -1.88 -1.80 0.75; O 2.78 0.09 -0.35; Hf -3.04 -0.29 -0.02; La 0.84 2.92 1.48; Hf 2.95 -0.34 1.65; La 0.73 -3.18 -1.13; Hf 2.60 1.82 -1.50"}, "cell 2": {"from_its_crystal_eV": 1.7, "charge_correction_in_that_eV": 0.35, "film's_bonds_changed": {"broken": {"Hf–O": 4, "La–O": 15}, "made": {"Hf–O": 4, "La–O": 14}}, "neighbours_Å": "O 2.15, O 2.15, O 2.32, O 2.49, O 2.57", "guest's_Bader_charge_e": 1.86, "cell's_moment_μB": 0, "highest_filled_level": {"over_the_film's_valence_edge_eV": -0.37, "share_on_the_guest": 0.13}, "lowest_empty_level": {"over_the_film's_valence_edge_eV": 3.53, "share_on_the_guest": 0.27}, "atoms_within_3.6_Å_of_the_guest_xyz": "O -1.31 -0.90 1.44; O 0.67 1.38 1.50; O 0.99 -2.06 0.38; O -2.28 -0.08 -1.00; O 2.35 0.59 -0.87; O 0.94 -1.11 -2.79; O 0.45 2.16 -2.26; Hf 1.44 -2.57 -1.44; Hf -3.17 -0.08 0.91; Hf 1.37 0.45 3.13; O 2.73 -0.58 2.05; O -0.64 -3.00 -1.64; Hf 1.93 0.84 -2.81"}}}, "+4": {"mean_from_its_crystal_eV": {"r²SCAN": 3.66, "r²SCAN+rVV10": 3.21, "PBEsol": 3.31}, "mean_from_the_free_atom_eV": {"r²SCAN": 1.38, "r²SCAN+rVV10": 0.66, "PBEsol": 0.41, "HSE06": 1.02, "DD-PBE0": 0.98}, "r²SCAN_lowest_sites": {"cell 1": {"from_its_crystal_eV": 3.64, "charge_correction_in_that_eV": 0.84, "film's_bonds_changed": {"broken": {"Hf–O": 1, "La–O": 6}, "made": {"La–O": 3}}, "neighbours_Å": "O 2.11, O 2.16, O 2.25, O 2.35, O 2.73, La 3.43", "guest's_Bader_charge_e": 1.82, "cell's_moment_μB": 1.0, "atoms_within_3.6_Å_of_the_guest_xyz": "O 0.56 1.83 -0.89; O -1.53 1.15 0.99; O -1.71 0.12 -1.46; O 1.13 0.55 1.98; O -1.90 -1.79 0.77; O 2.79 0.11 -0.34; Hf -3.04 -0.27 -0.01; La 0.80 2.94 1.44; Hf 2.93 -0.35 1.65; La 0.74 -3.14 -1.17; Hf 2.58 1.84 -1.50"}, "cell 2": {"from_its_crystal_eV": 3.69, "charge_correction_in_that_eV": 0.55, "film's_bonds_changed": {"broken": {"Hf–O": 6, "La–O": 16}, "made": {"Hf–O": 5, "La–O": 15}}, "neighbours_Å": "O 2.17, O 2.17, O 2.19, O 2.31, O 2.33", "guest's_Bader_charge_e": 2.09, "cell's_moment_μB": 1.0, "guest's_Hirshfeld_moment_μB": 0.16, "highest_filled_level": {"over_the_film's_valence_edge_eV": -0.37, "share_on_the_guest": 0.18}, "lowest_empty_level": {"over_the_film's_valence_edge_eV": 0.34, "share_on_the_guest": 0.19}, "atoms_within_3.6_Å_of_the_guest_xyz": "O -1.31 -0.86 1.49; O 0.49 1.45 1.53; O 0.86 -2.00 0.16; O 2.09 0.69 -0.71; O -2.13 -0.08 -0.95; O 0.79 -0.96 -2.72; O 0.30 2.16 -2.14; O 2.65 -0.43 1.98; Hf -3.18 -0.06 0.98; Hf 1.80 0.89 -2.75; Hf 1.27 0.53 3.14; Hf 1.41 -2.68 -1.73; O -0.69 -3.03 -1.75"}}}, "+5": {"mean_from_its_crystal_eV": {"r²SCAN": 5.39, "r²SCAN+rVV10": 4.9, "PBEsol": 4.86}, "mean_from_the_free_atom_eV": {"r²SCAN": 3.11, "r²SCAN+rVV10": 2.35, "PBEsol": 1.96, "HSE06": 2.46, "DD-PBE0": 2.41}, "r²SCAN_lowest_sites": {"cell 1": {"from_its_crystal_eV": 5.27, "charge_correction_in_that_eV": 1.35, "film's_bonds_changed": {"broken": {"La–O": 5}, "made": {"Hf–O": 1, "La–O": 4, "O–O": 1}}, "neighbours_Å": "O 2.11, O 2.16, O 2.28, O 2.28, La 3.31", "guest's_Bader_charge_e": 1.81, "cell's_moment_μB": 0, "atoms_within_3.6_Å_of_the_guest_xyz": "O 0.52 1.87 -0.84; O -1.52 1.09 1.07; O 1.09 0.34 1.98; O -1.79 0.15 -1.40; O -1.88 -1.83 0.79; O 2.89 0.38 -0.21; Hf -3.04 -0.28 0.08; La 0.58 -3.10 -1.00; La 0.73 2.89 1.47; Hf 2.87 -0.62 1.58; O 2.75 -2.17 -0.02; Hf 2.56 1.93 -1.45; La -0.90 1.51 -3.07; O 0.72 -1.73 -3.07"}, "cell 2": {"from_its_crystal_eV": 5.51, "charge_correction_in_that_eV": 0.98, "film's_bonds_changed": {"broken": {"Hf–O": 6, "La–O": 15}, "made": {"Hf–O": 5, "La–O": 15}}, "neighbours_Å": "O 2.08, O 2.08, O 2.09, O 2.11, O 2.11", "guest's_Bader_charge_e": 2.47, "cell's_moment_μB": 0, "lowest_empty_level": {"over_the_film's_valence_edge_eV": 0.75, "share_on_the_guest": 0.23}, "atoms_within_3.6_Å_of_the_guest_xyz": "O -1.82 0.12 -0.99; O 0.78 -1.93 0.02; O 0.37 1.52 1.38; O -1.34 -0.79 1.43; O 1.82 0.69 -0.81; O 0.72 -0.90 -2.89; O 2.53 -0.34 1.83; O 0.23 2.27 -2.29; Hf 1.19 0.61 3.05; Hf -3.22 0.04 0.89; Hf 1.68 0.98 -2.92; Hf 1.34 -2.64 -1.92; O -0.76 -2.95 -1.88"}}}}, "doubts": ["Some of these results are doubtful; see the notes after them."], "notes_on_the_results": {"doubts": ["At charge +4 in cell 1, in r²SCAN, r²SCAN+rVV10, PBEsol and HSE06, a hole lies in the film, or in a new bond between its anions.", "At charge +4 in cell 1, in DD-PBE0, much of the spin lies in the film, away from the guest.", "At charge +5 in cell 1, in r²SCAN, r²SCAN+rVV10, PBEsol, HSE06 and DD-PBE0, a hole lies in the film, or in a new bond between its anions."]}, "run_times": ["the guest's starting places, by geometry alone, 2 runs: 6 to 11 s each on 4 vCPUs (AMD EPYC 9755).", "relaxations with a learned potential, and not DFT, 28 runs (111 atoms): 3 to 15 s each on one shared H100.", "relaxations at each charge, in r²SCAN at the searches' cutoff, in our DFT code, 2 runs (111 atoms): 279 to 319 s each on one H100.", "relaxations at each charge, in r²SCAN at the searches' cutoff, in our DFT code, 15 runs (111 atoms): 430 to 4,092 s each on 4 vCPUs (AMD EPYC 9755).", "single points in r²SCAN, then r²SCAN+rVV10, then PBEsol, with the search for lower states, in our DFT code, 16 runs (110 to 111 atoms): 286 to 684 s each on 8 vCPUs (AMD EPYC 9755, Intel Xeon).", "single points in HSE06, then DD-PBE0, with the search for lower states, in our DFT code, 16 runs (110 to 111 atoms): 18 to 51 s each on one H100.", "relaxations of the film with the guest taken out, in r²SCAN at the searches' cutoff, in our DFT code, 5 runs (110 atoms): 523 to 2,645 s each on 4 vCPUs (AMD EPYC 9755).", "single points in r²SCAN, with the search for lower states, in our DFT code, 6 runs (110 atoms): 155 to 1,090 s each on 8 vCPUs (AMD EPYC 9755, AMD EPYC 9845).", "the free atom in r²SCAN, in our DFT code (1 atoms): 50 s on 8 vCPUs (AMD EPYC).", "the free atom in r²SCAN+rVV10, in our DFT code (1 atoms): 84 s on 8 vCPUs (AMD EPYC).", "the free atom in PBEsol, in our DFT code (1 atoms): 26 s on 8 vCPUs (AMD EPYC).", "the free atom in HSE06, in our DFT code (1 atoms): 40 s on 8 vCPUs (AMD EPYC).", "the free atom in DD-PBE0, in our DFT code (1 atoms): 45 s on 8 vCPUs (AMD EPYC).", "the guest's own crystal, relaxed in r²SCAN, in our DFT code (2 atoms): 26 s on 8 vCPUs (AMD EPYC).", "the guest's own crystal, relaxed in r²SCAN+rVV10, in our DFT code (2 atoms): 35 s on 8 vCPUs (AMD EPYC).", "the guest's own crystal, relaxed in PBEsol, in our DFT code (2 atoms): 16 s on 8 vCPUs (AMD EPYC)."]}